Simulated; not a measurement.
{"fragment": "Mo(CH2CHCH2)Cp(CO)2", "formula": "MoC10H10O2", "abbreviations": {"Cp": "cyclopentadienyl, C5H5"}, "face": "Mo(111)", "about": "Part of a network of reactions for the thermal atomic layer deposition of Mo on itself. The slab was cut from the crystal at rev-vdW-DF2's lattice (a = 3.149 Å), and is 9.7 Å thick, with its lowest 50% of atoms held. In rev-vdW-DF2 its surface energy is 8% above that of the lowest face that was tried, (110). In rev-vdW-DF2's tests of this slab with Cl, CO and an adatom, a finer k-mesh than the energies' moved an energy of adsorption by up to 0.03 eV (1.5%), a wider cell (where the site was the same) by 0.010 eV (0.6%), and more held layers by 0.06 eV (3.7%), where the percentages are of those energies' mean size.", "method": "Plane-wave PAW DFT. rev-vdW-DF2 made the structures and vibrations, from starts that learned potentials proposed, and r²SCAN+rVV10, optB88-vdW and RPBE are single points on those structures. optB88-vdW is close kin to rev-vdW-DF2, so their agreement shows little, and RPBE has no dispersion, so it binds large fragments too weakly. A star marks what is adsorbed. Each fragment is alone in its cell on a clean face, where a film that grows is crowded and rough. Energies are electronic, with no zero-point energy unless they say so. The slab is Mo108, with its lowest 54 atoms held, in a cell of 1.55 nm² by 27.5 Å, with a dipole correction. Its k-mesh is 2×2 shifted for structures and 2×2 shifted for energies, which are extrapolated from a Gaussian smearing of 0.2 eV. Each energy had a search for lower electronic states. rev-vdW-DF2's also tested for a magnet, and the other methods have spin only where it found one. Free molecules and solids were relaxed in rev-vdW-DF2 too, in cells and meshes of their own, and each method has one cutoff for them and the slab. Atoms count as bonded within 1.22 times the sum of their covalent radii plus 0.1 Å, and hollows of different stacking aren't told apart. Wavenumbers are with the slab held still, so by the reduced mass the stretch of a bond to one of its atoms is too low, by up to about half where that atom is much the lighter.", "search": "The learned potential PET-MAD relaxed 112 starts, which were made by bringing the free molecule down onto the face, and as that could put its centre on the slab, 72 more that were docked. It then tried 96 changes to the lowest. Another learned potential relaxed 144 more starts. DFT relaxed 6 of the proposed structures. Its state came from none of those searches' starts, but from a second search or a saddle's descent.", "known_errors": ["Against 9 binding energies of H, O and small molecules on Ru, Rh and Ir, derived from measurements, the mean absolute error was 0.33 eV (29% of the mean size) in rev-vdW-DF2, 0.49 (43%) in r²SCAN+rVV10, 0.33 (29%) in optB88-vdW and 0.29 (25%) in RPBE. In rev-vdW-DF2, all of them were too strong. RPBE's error is mostly that of NH₃ and two alkanes, which it binds too weakly or not at all. In rev-vdW-DF2, 7 differences between them of over 0.2 eV (0.61 on average) were 25% off, and 100% had the right sign. So rev-vdW-DF2 missed our pass mark (0.2 eV and 25%, with differences under 50% off and 85% right in sign). Trends between faces are barely tested. No measured case had a halogen, a precursor or a large ligand, or was on Mo or a compound.", "In all 26 whole reactions that were checked against tabulated enthalpies (of metal halides, carbonyls and RuO₄), all four methods put the way from the gaseous precursor to the film too far uphill, by a mean 1.6 to 1.9 eV a molecule (47% to 57% of the mean size). Their spread doesn't show this error, and how it's shared among the steps is unknown.", "A random 75 early fragments were searched again, about three times as hard and from another seed. In rev-vdW-DF2 that found a state over 0.1 eV lower (3% of a mean formation energy) in 6 of them, by at most 0.8 eV. The larger ones among them had had about 50 to 65 starts on PET-MAD, where later ones have 112."], "first_starts_that_became_something_else_on_PET-MAD": {"Mo(cyclo[CCHCHCHCH])(CH2CHCH2)(CO)2* + H*": 1, "MoCp(CO)* + CH2CHCH2* + CO*": 1, "MoH(cyclo[CCHCHCHCH])(CH2CHCH2)(CO)2*": 1}, "adsorption_energy_eV": {"reaction": "Mo(CH2CHCH2)Cp(CO)2(g) → Mo(CH2CHCH2)Cp(CO)2*", "rev-vdW-DF2": -4.98, "r²SCAN+rVV10": -5.6, "optB88-vdW": -4.72, "RPBE": -2.25, "range": "3.35 eV, 76% of their mean size (0.88 eV without RPBE)", "signs": "agree"}, "formation_energy_eV": {"reaction": "Mo(solid) + 10 CH4(g) + 2 H2O(g) → Mo(CH2CHCH2)Cp(CO)2* + 17 H2(g)", "rev-vdW-DF2": 7.52, "r²SCAN+rVV10": 8.51, "optB88-vdW": 7.5, "RPBE": 11.47, "range": "3.97 eV, 45% of their mean size (1.01 eV without RPBE)", "signs": "agree"}, "desorption": {"about": "Whole, by detailed balance with an ideal gas, assuming that every collision sticks with no barrier, on 15 sites a nm². It may react sooner. The adsorbate's atoms vibrate harmonically on a rigid slab, with imaginary modes and those under 50 cm⁻¹ raised to that, which understates the entropy of what is loosely bound.", "°C": [200, 300, 400], "rev-vdW-DF2_zero_point_change_on_adsorbing_eV": -0.17, "free_energy_of_adsorption_at_10_Pa_eV": {"rev-vdW-DF2": [-3.56, -3.23, -2.92], "r²SCAN+rVV10": [-4.18, -3.86, -3.54], "optB88-vdW": [-3.31, -2.98, -2.66], "RPBE": [-0.83, -0.51, -0.19]}, "log10_rate_constant_per_s": {"rev-vdW-DF2": [-34.2, -24.8, -18.2], "r²SCAN+rVV10": [-40.8, -30.3, -22.9], "optB88-vdW": [-31.5, -22.6, -16.3], "RPBE": [-5.2, -0.8, 2.2], "range": [35.6, 29.5, 25.1], "range_without_RPBE": [9.3, 7.7, 6.6]}}, "in_rev-vdW-DF2": {"bonded": "Mo to 4 Mo; C to 1 Mo; C to 2 Mo (×3); C to 4 Mo; O to 2 Mo; O to 1 Mo", "bonds_to_the_slab_Å": {"Mo1–Mo(s)": [2.74, 2.82, 2.91, 3.37], "C2–Mo(s)": [2.27], "C5–Mo(s)": [2.22, 2.46], "C7–Mo(s)": [2.27, 2.39], "C20–Mo(s)": [2.18, 2.21, 2.24, 2.52], "O21–Mo(s)": [2.13, 2.24], "C22–Mo(s)": [2.11, 2.35], "O23–Mo(s)": [2.1]}, "own_bonds_Å": {"Mo1–C2": 2.48, "C2–C5": 1.54, "C5–C7": 1.49, "Mo1–C10": 2.33, "Mo1–C12": 2.33, "C10–C12": 1.43, "Mo1–C14": 2.37, "C12–C14": 1.44, "Mo1–C16": 2.35, "C14–C16": 1.42, "Mo1–C18": 2.33, "C10–C18": 1.42, "C16–C18": 1.44, "Mo1–C20": 2.14, "C20–O21": 1.38, "Mo1–C22": 2.07, "C22–O23": 1.27}, "bader_charge_e": -2.69, "bader_charges_e": {"Mo1": 1.08, "C2": -0.35, "C5": -0.3, "C7": -0.36, "C10": -0.11, "C12": -0.21, "C14": -0.1, "C16": -0.12, "C18": -0.14, "C20": -0.35, "O21": -1.07, "C22": 0.12, "O23": -1.12}, "work_function_eV": {"clean": 4.27, "with_it": 3.79}, "d_band_centre_of_the_bonded_atoms_when_clean_eV": -0.15, "largest_move_of_a_slab_atom_Å": 0.22, "wavenumbers_cm-1": "57 65 73 87 110 129 139 156 162 232 257 292 319 331 337 341 356 364 376 397 409 411 434 466 488 578 583 585 603 645 743 778 801 806 822 843 860 881 905 907 968 982 985 1009 1028 1033 1047 1091 1097 1155 1226 1279 1306 1330 1340 1345 1361 1395 1405 2669 2921 2946 2963 2970 3036 3098 3131 3144 3151", "poses_and_their_eV_above_it_on_the_structures_mesh": [["Mo to 4 Mo; C to 1 Mo; C to 2 Mo (×3); C to 4 Mo; O to 2 Mo; O to 1 Mo", 0.0], ["Mo to 4 Mo; C to 1 Mo; H to 1 Mo; C to 2 Mo (×2); C to 4 Mo; O to 2 Mo; C to 3 Mo; O to 1 Mo", 0.08], ["Mo to 3 Mo; C to 2 Mo (×2); H to 1 Mo (×2); C to 1 Mo (×2); O to 2 Mo (×2); C to 4 Mo", 1.09], ["Mo to 4 Mo; C to 2 Mo (×2); C to 1 Mo (×3); C to 4 Mo; O to 2 Mo", 1.33], ["Mo to 3 Mo; C to 2 Mo (×3); H to 1 Mo (×2); C to 1 Mo; O to 1 Mo", 1.52]], "structure_Å": "Mo1 0.00 0.00 1.80; C2 -2.19 1.07 2.25; H3 -1.90 2.12 2.34; H4 -2.18 0.57 3.23; C5 -3.62 0.96 1.70; H6 -4.15 0.09 2.12; C7 -4.48 2.17 1.58; H8 -5.44 2.10 2.10; H9 -3.92 3.07 1.97; C10 1.11 -1.68 2.96; H11 1.18 -2.69 2.55; C12 2.05 -0.63 2.72; H13 3.03 -0.75 2.23; C14 1.60 0.52 3.46; H15 2.09 1.49 3.48; C16 0.39 0.18 4.11; H17 -0.20 0.86 4.72; C18 0.07 -1.18 3.80; H19 -0.79 -1.74 4.15; C20 -0.90 -1.59 0.69; O21 -1.29 -2.77 1.29; C22 0.37 1.97 1.26; O23 0.52 3.04 1.93; Mo(s) -0.01 -1.23 -1.33; Mo(s) -0.02 1.43 -0.74; Mo(s) 2.24 0.12 0.09; Mo(s) -2.23 0.07 0.22; Mo(s) -4.46 1.43 -0.57; Mo(s) -4.46 4.01 0.05; Mo(s) -2.36 -2.54 -0.67; Mo(s) 0.03 -3.84 0.01; Mo(s) 0.05 3.99 0.12"}, "doubts": ["Some of these results are doubtful; see the notes after them."], "notes_on_the_results": {"doubts": ["In DFT 1 of its 6 starts didn't stay whole, and the lowest of those became MoCp(CO)* + CH2CHCH2* + CO*, so this minimum may be a high and short-lived one, whose energy is no guide to how strongly the face binds it."]}, "run_times": ["a search for a fragment's poses with the learned potential PET-MAD (131 atoms): 2,423 s on 16 vCPUs (AMD EPYC).", "relaxations with a learned potential, and not DFT (131 atoms): 38 s on one shared H100.", "rev-vdW-DF2 relaxation of a slab, 7 runs (108 to 131 atoms): 110 to 3,605 s each on 16 vCPUs (AMD EPYC, Intel Xeon).", "rev-vdW-DF2 single point on a slab, with a search for lower electronic states, 4 runs (108 to 131 atoms): 54 to 1,031 s each on 16 vCPUs (AMD EPYC).", "r²SCAN+rVV10 single point on a slab, with a search for lower electronic states, 2 runs (108 to 131 atoms): 330 to 385 s each on 16 vCPUs (Intel Xeon).", "optB88-vdW single point on a slab, with a search for lower electronic states, 2 runs (108 to 131 atoms): 64 to 78 s each on 16 vCPUs (AMD EPYC).", "RPBE single point on a slab, with a search for lower electronic states, 2 runs (108 to 131 atoms): 63 to 70 s each on 16 vCPUs (AMD EPYC).", "rev-vdW-DF2 force constants of an adsorbate by finite differences in the DFT code, 4 runs (131 atoms): 1,060 to 3,022 s each on 16 vCPUs (AMD EPYC, Intel Xeon)."]}